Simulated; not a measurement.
{"material": "amorphous SiO₂/largely crystalline HfO₂ with an oxide layer of 50% In and 50% Li", "family": "dipole layers between amorphous silica and largely crystalline hafnia", "design": {"dopant": "Li", "codopant": "In", "share": 50}, "added_cations_1e14_per_cm2": {"In": 3.63, "Li": 3.63}, "method": "Learned potentials made this structure. NEP89 quenched the two films, and PET-MAD relaxed them, and then, with every mass set to 25 u, melted the middle of the stack at 5000 K, held it at 3200 K for 4.5 ps, cooled it to 1400 K in 9 ps and then to 100 K, and relaxed it. r²SCAN at 500 eV (PAW, Γ point, dipole correction) then relaxed it for up to 12 steps, towards 0.12 eV/Å. Atoms tagged 0 stayed where the potentials put them, and those tagged 2 moved as one body. The undoped stacks' and crystalline oxides' values were calculated beforehand in the DFT code, with the same PAW files. A threshold shift is the vacuum step of a blank, which is the same stack with a layer of HfO₂, less this stack's.", "check_against_measurements": "This method missed its check: for six elements, differences between mean shifts were 0.32 V off, where 0.25 was allowed and predicting no change gives 0.44. That supports a large change's direction, and not its size. The other quantities are unchecked. No measured shift was compared for In. No measured shift was compared for Li.", "limits": "There is no silicon channel, gate metal or fixed charge, and the layer was put at the interface by hand. The potentials have no explicit long-range electrostatics. PET-MAD's energies favour large dipoles more than r²SCAN's do, so it probably exaggerates differences between layers. The slab's free faces can set its gap. The melt's height is fixed by an assumed volume for each oxide, which the added thickness mostly repeats.", "note": "This is one small glass. Its step scatters from glass to glass by 0.6 to 1.2 V, depending on the layer, so only the mean of many is a prediction. A state's shares are as the DFT code divides it among the atoms, and another division would give other shares.", "zero_of_the_shifts": "The blank only adds HfO₂ to HfO₂, which should shift nothing, yet its vacuum step lies 0.26 ± 0.05 V from that of the stack with no layer, for an unknown cause. So the zero of these shifts is unsure by about that much, and those from the blank were mostly more negative than the measured ones.", "threshold_shift_of_all_cells_V": {"mean": -0.662, "standard_error": 0.074, "cells": 127, "mean_from_the_stack_with_no_layer": -0.394}, "r2SCAN": {"vacuum_step_hafnia_less_silica_eV": -0.4, "slab_gap_eV": 3.59, "highest_filled_state_shares": {"Si": 0.0, "O": 0.95, "Hf": 0.04, "Li": 0.0, "In": 0.0}, "lowest_empty_state_shares": {"Si": 0.04, "O": 0.55, "Hf": 0.08, "Li": 0.03, "In": 0.31}, "threshold_shift_V": -0.221, "largest_force_left_eV_per_angstrom": 0.098, "dopants": {"In": {"effective_coordination_number": 5.15, "oxygen_bond_angstrom": 2.156, "share_of_its_oxygens_on_Si": 0.41, "share_of_its_oxygens_on_Hf": 0.71}, "Li": {"effective_coordination_number": 2.74, "oxygen_bond_angstrom": 1.985, "share_of_its_oxygens_on_Si": 0.75, "share_of_its_oxygens_on_Hf": 0.42}}, "Si_O_Si_bridges": 41, "oxygens_on_one_Si": 15, "O_O_bonds": 0}, "structure_from_the_learned_potentials": {"cell_angstrom": [10.5, 10.5, 29.0], "elements": "Si O O Si Si O O O O Si O O O Si O Si O Si O O O O Si O Si Si Si Si O O Si O O O Si Si Si Si O O O O Si O O O Si O O O O O O O O Si O O O O O O O O O Si O Si O Si O Si O O O Hf O O Hf O Hf Hf Hf O O Hf Hf O Hf O O O Hf O Hf O O O O O Hf Hf O O Hf O Hf O O O O O O Hf Hf O O Hf O O O O O Hf O Hf O O O Hf O Hf O O O Hf Hf O O Hf O O O O O Li O In In O O Li O O O Li In O In Li", "tags": "0111101011101010110111000111001100110100100001010011111111011110001000012122112121212112222112111121222122111121111221221211222222122112121121211111111111111111", "positions_angstrom": [[6.169, 8.598, 8.852], [9.844, 9.861, 12.69], [10.015, 3.165, 10.147], [9.514, 0.756, 11.944], [3.598, 0.762, 13.98], [3.147, 6.063, 7.093], [1.488, 4.145, 11.947], [7.966, 6.501, 6.35], [5.581, 8.166, 10.311], [9.391, 9.549, 14.283], [5.554, 5.422, 16.133], [3.481, 0.656, 8.513], [7.03, 3.546, 11.838], [1.668, 5.991, 7.783], [0.633, 5.703, 16.689], [1.436, 3.488, 6.484], [0.756, 3.052, 17.707], [1.554, 5.263, 15.454], [7.749, 8.847, 9.044], [0.337, 1.717, 12.122], [5.034, 1.227, 10.528], [0.675, 6.534, 11.611], [9.06, 3.06, 6.83], [9.16, 4.525, 7.474], [2.323, 1.757, 8.701], [0.159, 3.278, 11.658], [5.73, 4.465, 12.036], [1.204, 7.614, 10.443], [2.502, 4.258, 5.471], [5.231, 5.897, 5.693], [8.822, 7.875, 9.759], [6.368, 10.274, 16.754], [0.892, 1.212, 9.222], [1.892, 6.64, 9.263], [6.363, 7.263, 11.447], [8.081, 3.067, 12.956], [6.396, 6.218, 6.837], [1.917, 2.452, 16.444], [6.425, 4.864, 7.774], [9.197, 1.808, 7.863], [7.648, 3.326, 14.451], [5.918, 7.503, 7.693], [6.14, 3.351, 7.197], [2.119, 2.193, 7.148], [5.834, 2.175, 8.267], [2.842, 2.605, 9.997], [3.899, 4.96, 6.12], [5.702, 7.69, 12.861], [10.445, 3.09, 5.889], [4.702, 3.563, 6.448], [3.27, 2.614, 17.418], [3.382, 1.42, 12.504], [10.298, 8.418, 10.119], [9.456, 3.941, 12.578], [5.933, 5.753, 11.078], [3.902, 2.208, 11.183], [4.436, 3.65, 11.6], [9.145, 0.659, 10.355], [7.493, 2.953, 6.315], [3.161, 6.245, 12.742], [8.023, 7.341, 11.15], [2.23, 8.608, 11.097], [1.638, 3.653, 15.381], [9.209, 6.753, 8.681], [0.376, 6.528, 6.863], [5.028, 0.92, 8.931], [8.279, 1.496, 12.646], [9.854, 1.72, 9.346], [5.696, 10.062, 8.431], [9.309, 6.097, 7.233], [1.32, 4.409, 7.844], [1.672, 5.654, 12.591], [7.342, 10.125, 21.711], [9.006, 0.42, 15.001], [2.088, 2.389, 23.477], [5.592, 3.76, 22.002], [8.664, 5.62, 16.196], [2.145, 3.605, 19.924], [3.844, 6.344, 23.104], [1.968, 8.975, 19.916], [2.092, 3.759, 22.004], [4.575, 6.357, 14.379], [9.091, 9.011, 22.004], [8.698, 3.011, 17.101], [5.594, 5.199, 23.528], [7.216, 9.743, 18.553], [0.117, 8.815, 19.06], [7.34, 7.599, 21.52], [0.344, 6.346, 23.104], [0.339, 7.598, 21.52], [9.092, 7.64, 23.477], [5.634, 9.181, 19.81], [3.698, 9.705, 19.07], [5.594, 10.449, 23.527], [3.829, 2.553, 19.403], [0.987, 8.344, 17.364], [9.596, 6.576, 18.754], [0.874, 5.702, 14.012], [2.089, 7.639, 23.479], [7.059, 7.717, 17.859], [2.091, 9.01, 22.006], [7.344, 6.345, 23.103], [3.836, 7.598, 21.521], [3.491, 10.19, 17.096], [0.342, 1.096, 23.102], [0.342, 10.123, 21.714], [9.762, 4.653, 17.872], [2.494, 1.015, 19.575], [3.279, 1.76, 15.235], [9.017, 9.302, 17.392], [0.338, 2.347, 21.518], [1.035, 1.065, 16.244], [5.592, 3.458, 19.904], [7.354, 2.889, 19.05], [7.6, 6.702, 19.524], [9.092, 10.449, 23.528], [3.835, 2.347, 21.518], [7.202, 4.218, 16.14], [0.344, 4.875, 21.714], [2.092, 10.448, 23.528], [7.982, 1.04, 18.737], [5.589, 2.39, 23.473], [4.977, 0.956, 18.747], [5.25, 6.917, 17.5], [2.095, 5.197, 23.529], [3.842, 1.096, 23.102], [9.089, 2.39, 23.473], [3.842, 4.874, 21.714], [5.59, 7.64, 23.476], [9.092, 3.761, 22.002], [5.667, 6.188, 19.347], [7.343, 1.097, 23.1], [3.841, 10.123, 21.714], [5.07, 7.901, 15.57], [7.668, 4.86, 18.442], [5.591, 9.011, 22.003], [4.856, 1.216, 16.669], [7.337, 2.35, 21.517], [6.138, 2.771, 17.185], [0.74, 2.063, 19.509], [9.093, 5.199, 23.528], [8.689, 8.775, 19.882], [7.343, 4.876, 21.712], [3.748, 7.794, 18.332], [5.156, 0.463, 14.44], [3.802, 7.915, 11.671], [2.668, 9.936, 14.038], [9.672, 7.467, 16.453], [9.452, 0.945, 16.948], [0.042, 0.339, 18.82], [9.353, 3.439, 19.724], [1.544, 9.615, 12.527], [2.993, 5.971, 15.514], [5.634, 4.91, 13.564], [0.139, 8.681, 14.877], [9.401, 6.084, 12.408], [1.828, 9.601, 15.953], [8.146, 8.496, 14.34], [6.363, 9.318, 14.861], [3.95, 6.611, 19.981]]}, "structure_after_r2SCAN": {"cell_angstrom": [10.5, 10.5, 29.0], "elements": "Si O O Si Si O O O O Si O O O Si O Si O Si O O O O Si O Si Si Si Si O O Si O O O Si Si Si Si O O O O Si O O O Si O O O O O O O O Si O O O O O O O O O Si O Si O Si O Si O O O Hf O O Hf O Hf Hf Hf O O Hf Hf O Hf O O O Hf O Hf O O O O O Hf Hf O O Hf O Hf O O O O O O Hf Hf O O Hf O O O O O Hf O Hf O O O Hf O Hf O O O Hf Hf O O Hf O O O O O Li O In In O O Li O O O Li In O In Li", "tags": "0111101011101010110111000111001100110100100001010011111111011110001000012122112121212112222112111121222122111121111221221211222222122112121121211111111111111111", "positions_angstrom": [[6.169, 8.598, 8.852], [9.946, 9.828, 12.621], [9.984, 3.162, 10.144], [9.559, 0.724, 11.907], [3.628, 0.728, 13.9], [3.147, 6.063, 7.093], [1.462, 4.169, 11.874], [7.966, 6.501, 6.35], [5.572, 8.143, 10.292], [9.435, 9.45, 14.178], [5.569, 5.386, 16.042], [3.481, 0.656, 8.513], [7.052, 3.455, 11.773], [1.668, 5.991, 7.783], [0.675, 5.637, 16.62], [1.436, 3.488, 6.484], [0.787, 2.981, 17.578], [1.594, 5.224, 15.379], [7.749, 8.847, 9.044], [0.364, 1.707, 12.078], [5.041, 1.231, 10.52], [0.706, 6.613, 11.623], [9.06, 3.06, 6.83], [9.16, 4.525, 7.474], [2.323, 1.757, 8.701], [0.135, 3.278, 11.654], [5.808, 4.449, 11.955], [1.22, 7.65, 10.42], [2.502, 4.258, 5.471], [5.231, 5.897, 5.693], [8.837, 7.885, 9.759], [6.413, 10.23, 16.654], [0.892, 1.212, 9.222], [1.892, 6.64, 9.263], [6.402, 7.25, 11.41], [8.075, 2.98, 12.922], [6.396, 6.218, 6.837], [1.964, 2.394, 16.312], [6.425, 4.864, 7.774], [9.197, 1.808, 7.863], [7.563, 3.194, 14.4], [5.918, 7.503, 7.693], [6.14, 3.351, 7.197], [2.119, 2.193, 7.148], [5.834, 2.175, 8.267], [2.862, 2.632, 9.963], [3.899, 4.96, 6.12], [5.698, 7.663, 12.808], [10.445, 3.09, 5.889], [4.702, 3.563, 6.448], [3.293, 2.572, 17.315], [3.382, 1.45, 12.46], [10.32, 8.443, 10.068], [9.457, 3.858, 12.641], [6.042, 5.73, 10.999], [3.919, 2.237, 11.152], [4.474, 3.677, 11.545], [9.163, 0.629, 10.326], [7.493, 2.953, 6.315], [3.193, 6.22, 12.677], [8.038, 7.41, 11.145], [2.277, 8.654, 11.011], [1.693, 3.619, 15.264], [9.209, 6.753, 8.681], [0.376, 6.528, 6.863], [5.028, 0.92, 8.931], [8.299, 1.411, 12.613], [9.854, 1.72, 9.346], [5.696, 10.062, 8.431], [9.309, 6.097, 7.233], [1.32, 4.409, 7.844], [1.697, 5.662, 12.522], [7.38, 10.078, 21.596], [8.992, 0.281, 14.93], [2.126, 2.342, 23.362], [5.631, 3.714, 21.886], [8.698, 5.57, 16.03], [2.176, 3.556, 19.804], [3.882, 6.297, 22.989], [2.012, 8.936, 19.805], [2.13, 3.712, 21.889], [4.626, 6.329, 14.308], [9.13, 8.964, 21.889], [8.732, 2.971, 16.978], [5.633, 5.152, 23.412], [7.276, 9.692, 18.458], [0.168, 8.78, 18.975], [7.379, 7.552, 21.405], [0.382, 6.299, 22.989], [0.377, 7.551, 21.404], [9.13, 7.594, 23.362], [5.68, 9.138, 19.694], [3.739, 9.671, 18.974], [5.632, 10.402, 23.412], [3.867, 2.512, 19.292], [1.018, 8.294, 17.278], [9.606, 6.516, 18.626], [0.877, 5.695, 13.95], [2.127, 7.592, 23.364], [7.105, 7.668, 17.763], [2.129, 8.963, 21.89], [7.382, 6.299, 22.988], [3.875, 7.551, 21.406], [3.515, 10.159, 17.001], [0.38, 1.05, 22.987], [0.38, 10.077, 21.598], [9.801, 4.575, 17.761], [2.53, 0.977, 19.475], [3.311, 1.725, 15.151], [9.055, 9.249, 17.302], [0.376, 2.3, 21.402], [1.063, 1.014, 16.092], [5.624, 3.421, 19.792], [7.377, 2.838, 18.949], [7.624, 6.633, 19.426], [9.13, 10.402, 23.412], [3.874, 2.3, 21.403], [7.214, 4.18, 16.053], [0.382, 4.828, 21.599], [2.131, 10.401, 23.413], [8.028, 1.003, 18.613], [5.628, 2.344, 23.358], [5.011, 0.914, 18.643], [5.286, 6.893, 17.404], [2.133, 5.151, 23.414], [3.881, 1.05, 22.987], [9.127, 2.344, 23.358], [3.88, 4.827, 21.599], [5.628, 7.593, 23.36], [9.13, 3.714, 21.886], [5.697, 6.151, 19.241], [7.381, 1.05, 22.985], [3.88, 10.076, 21.599], [5.137, 7.875, 15.485], [7.688, 4.799, 18.304], [5.63, 8.964, 21.888], [4.897, 1.167, 16.566], [7.376, 2.303, 21.402], [6.162, 2.724, 17.1], [0.781, 2.018, 19.401], [9.131, 5.152, 23.412], [8.731, 8.74, 19.779], [7.381, 4.829, 21.596], [3.782, 7.768, 18.223], [5.182, 0.416, 14.35], [3.832, 7.928, 11.635], [2.693, 9.908, 13.938], [9.697, 7.399, 16.428], [9.494, 0.906, 16.841], [0.095, 0.293, 18.693], [9.397, 3.401, 19.605], [1.599, 9.688, 12.402], [3.014, 5.962, 15.426], [5.726, 4.923, 13.477], [0.162, 8.567, 14.784], [9.65, 6.331, 13.084], [1.861, 9.532, 15.857], [8.185, 8.402, 14.123], [6.45, 9.288, 14.764], [3.965, 6.595, 19.848]]}, "run_times": ["melt and quench of 2 cells with the learned potential PET-MAD, 64 runs (160 atoms): 4,083 to 8,524 s each on 4 vCPUs (AMD EPYC).", "r²SCAN relaxation, 127 runs (160 atoms): 105 to 904 s each on 16 vCPUs (AMD EPYC, Intel Xeon).", "HSE06 single point, 4 runs (160 atoms): 442 to 1,433 s each on 16 vCPUs (AMD EPYC, Intel Xeon)."]}